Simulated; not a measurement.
{"formula": "Tl2ThI4Cl2", "space_group": "C2/m", "property": "orbital make-up of the electronic states", "method": {"name": "r²SCAN+rVV10, with Löwdin's projections of the states", "program": "our DFT code", "known_error": "In our tests on 61 crystals, our DFT code and VASP agreed within 0.05 eV on a centre and 1 point on a share nine times in ten, but another choice of orbitals often changes a share by 10 to 60% of itself, and typically moves a centre by 0.1 eV, or by 0.3 for an early metal's d and 0.7 for a metal's p."}, "notes": ["Our DFT code projects the states on free atoms' orbitals, made orthogonal by Löwdin's method, and our own script averages over energy, so counts and shares are approximate.", "A shell's centre is the mean energy of the middle 80% of its filled states, over all its element's atoms, and its marks are the means around their 10% and 90% points. Its count includes its share of the bonds, so a formally empty shell has one too.", "Energies are from the valence-band top, and states are counted down to −12 eV, or −17 for Tl 6s, Tl 6p, Th 6d, I 5p and Cl 3p. A shell may have gaps between its marks, so its centre is a mean and needn't be a level. Weight in a distant band can pull a mark far out, and the centre too.", "The shares of the highest filled and the lowest empty state are means over any states that are degenerate with them. Those within 0.3 eV can differ, since a flatter band nearby can outweigh that state.", "In reality the 5f states of Th are much changed by spin–orbit coupling and by correlation, which are left out, so their figures are only a rough guide.", "The rest of the states lies in shells that aren't named, such as most elements' outer s, or in no orbital, as between the atoms. Most metals' empty p shells aren't projected on, so their neighbours' counts and shares take in part of that weight.", "The d shell of Th is wide enough to take in part of the neighbours' states, so its weight in the filled states can be too high.", "The f shell of Th is empty in the free atom, so its count is mixed in from other states, and its weight in the filled states depends much on the projection.", "r²SCAN puts the empty f levels of Th too low, so their share of the lowest empty states can be too high.", "These states are calculated without spin–orbit coupling, which would split I 5p, Th 5f, Th 6d and Tl 6p.", "The remaining notes are on the crystal's structure and ground state.", "Without spin–orbit coupling, the gap in r²SCAN+rVV10 of a halide of Tl or Pb is typically about 10% too narrow.", "With spin–orbit coupling a gap in r²SCAN+rVV10 is usually too narrow, so it needn't be nearer the real one than the gap without."], "caution": "The crystal's structure or ground state is in some doubt; see the notes after the results.", "structure": {"cell": {"a": 12.987, "b": 8.394, "c": 6.351, "beta": 97.33}, "sites": [["Tl", "4i", 0.3292, 0, 0.7426], ["Th", "2a", 0, 0, 0], ["I", "8j", 0.1129, 0.2642, 0.7806], ["Cl", "4i", 0.1527, 0, 0.3123]], "relaxed_in": "r²SCAN+rVV10", "starting_structure": "a calculated one from the Alexandria database"}, "values": {"filled_shells": {"Tl 6s": {"electrons_per_atom": 2.0, "centre_eV": -3.89, "lower_mark_eV": -4.6, "upper_mark_eV": -1.0}, "Tl 6p": {"electrons_per_atom": 0.8, "centre_eV": null, "lower_mark_eV": null, "upper_mark_eV": -0.6}, "Th 6d": {"electrons_per_atom": 2.2, "centre_eV": null, "lower_mark_eV": null, "upper_mark_eV": -0.9}, "Th 5f": {"electrons_per_atom": 0.7, "centre_eV": -1.19, "lower_mark_eV": -2.6, "upper_mark_eV": -0.3}, "I 5p": {"electrons_per_atom": 5.2, "centre_eV": -1.07, "lower_mark_eV": -2.6, "upper_mark_eV": -0.3}, "Cl 3p": {"electrons_per_atom": 5.3, "centre_eV": -2.27, "lower_mark_eV": -3.4, "upper_mark_eV": -1.0}}, "shares_within_0.3_eV_of_the_valence_band_top_percent": {"I 5p": 88, "Cl 3p": 4, "Tl 6s": 2, "Th 5f": 2, "Tl 6p": 1, "Th 6d": 1, "the rest": 1}, "shares_within_0.3_eV_of_the_conduction_band_bottom_percent": {"Tl 6p": 39, "Th 6d": 25, "Th 5f": 23, "I 5p": 4, "Cl 3p": 1, "the rest": 7}, "shares_of_the_highest_filled_state_percent": {"I 5p": 96, "Th 5f": 4}, "shares_of_the_lowest_empty_state_percent": {"Tl 6p": 72, "Th 6d": 16, "Cl 3p": 2, "I 5p": 1, "the rest": 9}}, "ground_state": {"method": "r²SCAN+rVV10", "program": "our DFT code", "energy_above_hull_meV_per_atom": 57, "magnetic_order": "none"}, "notes_on_the_results": {"notes": ["Part of Tl 6p lies far down, among the s bands, which pull its lower mark down to −11.6 eV, and can pull its centre too, which comes out at −3.12 eV, so neither is given as a value.", "Part of Th 6d lies far down, among the s bands, which pull its lower mark down to −12.5 eV, and can pull its centre too, which comes out at −3.26 eV, so neither is given as a value.", "The remaining notes are on the crystal's structure and ground state.", "The crystal's relaxation moved far from the starting structure."]}, "run_times": {"this_property": ["Our DFT code, r²SCAN+rVV10 single point with density of states (9 atoms, 4×4×4 k-mesh, 576-point k-mesh for the density of states): 38 s on 16 vCPUs (Intel Xeon)."]}}